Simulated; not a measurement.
{"material": "amorphous In₈₄Sn₆Ga₅Zn₅ oxide", "nominal_atomic_percent": {"Ga": 2.0, "In": 33.53, "O": 60.08, "Sn": 2.4, "Zn": 2.0}, "how_its_cells_were_made": "The learned potential PET-MAD-S 1.6 cooled 6 melts of about 102 atoms (starting temperature 3000 to 3400 K) at 71 to 590 K/ps, with its pressure corrected to DFT's, to 45% of their starting temperature, and then to 300 K in a few ps. VASP, in r²SCAN+rVV10 without spin, then relaxed each glass's atoms and volume at 0 K. Springs kept the hot anions from pairing. So fast a quench leaves more disorder than a real glass has, and the composition may really crystallise or unmix.", "cell": "Number 3 of 6. One cell's values scatter about the glass's.", "atoms_in_the_cell": {"Ga": 2, "In": 34, "O": 60, "Sn": 2, "Zn": 2}, "structure": {"method": "A learned potential's quench, last relaxed in r²SCAN+rVV10 by our DFT code.", "cubic_cell_side_angstrom": 10.96, "positions_angstrom": {"Ga": [[0.71, 10.69, 0.08], [0.0, 7.56, 2.46]], "In": [[10.31, 8.86, 8.82], [3.83, 4.21, 10.62], [6.2, 9.54, 9.29], [4.41, 6.69, 7.62], [1.59, 4.81, 1.97], [3.64, 0.76, 10.53], [7.12, 4.52, 1.86], [7.05, 1.08, 2.48], [2.38, 7.57, 10.94], [7.96, 8.46, 3.8], [1.96, 1.66, 2.39], [2.38, 9.37, 2.97], [0.35, 9.31, 5.82], [2.67, 9.25, 8.24], [6.81, 5.05, 5.57], [0.91, 1.21, 7.62], [10.27, 10.69, 2.86], [6.85, 5.6, 9.41], [2.06, 6.32, 4.87], [9.36, 0.97, 5.53], [3.81, 3.56, 7.65], [6.47, 2.31, 10.43], [5.28, 9.6, 1.72], [6.16, 1.57, 6.01], [4.99, 8.86, 5.1], [8.58, 8.95, 0.58], [8.82, 0.51, 8.71], [4.47, 6.51, 2.7], [9.07, 3.83, 7.8], [1.22, 5.8, 7.93], [9.86, 5.78, 10.85], [3.16, 0.6, 5.26], [0.72, 3.04, 10.09], [7.52, 7.75, 6.95]], "O": [[5.58, 3.77, 0.7], [6.99, 0.52, 9.59], [8.16, 9.3, 8.27], [0.89, 8.19, 4.13], [5.42, 0.67, 1.07], [3.54, 8.44, 1.45], [2.55, 2.26, 6.69], [4.16, 9.99, 9.5], [9.42, 7.63, 10.17], [8.93, 4.45, 2.97], [8.11, 10.21, 2.32], [0.3, 5.9, 3.35], [6.15, 2.09, 3.99], [3.08, 2.31, 4.04], [4.85, 0.08, 6.32], [10.63, 4.0, 0.68], [10.96, 2.11, 5.97], [9.64, 9.95, 4.73], [10.53, 4.99, 8.97], [2.41, 0.06, 1.09], [0.72, 6.6, 0.91], [5.78, 6.78, 5.96], [10.91, 1.18, 1.37], [10.19, 2.22, 8.75], [8.58, 6.75, 5.01], [7.91, 5.74, 7.57], [0.42, 7.82, 7.31], [4.19, 10.3, 3.65], [9.15, 7.7, 2.23], [10.36, 10.61, 7.44], [3.44, 7.67, 4.1], [6.07, 7.53, 8.66], [7.98, 2.53, 1.23], [6.56, 8.86, 0.25], [9.84, 10.4, 10.4], [7.03, 9.24, 5.48], [3.38, 5.84, 0.91], [9.11, 1.47, 3.5], [5.9, 5.01, 3.5], [3.74, 8.43, 6.72], [7.99, 1.5, 6.93], [2.31, 3.11, 0.8], [0.5, 5.03, 5.84], [1.52, 1.04, 9.7], [7.56, 3.59, 9.22], [7.8, 5.71, 0.31], [8.65, 3.95, 5.7], [2.94, 5.46, 6.67], [2.2, 4.15, 9.09], [1.3, 9.22, 9.91], [1.35, 0.09, 3.85], [4.87, 5.01, 8.88], [5.35, 3.54, 6.14], [4.45, 2.36, 9.51], [0.61, 3.2, 3.19], [1.9, 10.47, 6.66], [3.06, 5.0, 3.52], [0.42, 9.31, 1.7], [5.98, 8.06, 3.04], [2.67, 7.11, 8.96]], "Sn": [[9.84, 2.81, 2.14], [9.83, 5.22, 4.63]], "Zn": [[1.4, 3.14, 5.13], [4.6, 3.52, 4.01]]}}, "density": {"method": "The volume that VASP's r²SCAN+rVV10 gave after the learned potential's quench.", "known_error": "It was 4% from the measured density (root mean square) in 45 oxide glasses and dense films.", "g_per_cm3": 6.78}, "thermal_conductivity": {"method": "Calculated by the harmonic theory of Allen and Feldman, in r²SCAN+rVV10 without spin, by our plane-wave PAW DFT code. That relaxed the cell's atoms again at its volume, to 0.003 eV/Å, and found its force constants by perturbation theory, at 500 eV and Γ. They were interpolated to 4×4×4 wavevectors, with the long-ranged forces of the Born charges. A mode's diffusivity sums its couplings to the others by the heat flux, and we gave that sum's delta function a Gaussian's standard deviation of 0.99 meV, which is four spacings of the lower half of the modes. The modes have Bose–Einstein statistics, and the structure is frozen at every temperature. Anharmonicity, the long free paths of sound waves, any electrons' heat and a film's interfaces are left out.", "known_error": "It usually reads low, and it failed its check on films. For about 55 bulk oxide glasses at room temperature, it gave a median 0.8 of the measured value, and 0.65 to 1.1 for eight in ten. About a quarter of those were measured as diffusivities, which we multiplied by our own heat capacities. For 19 oxide and nitride films the median was 0.8 too, but that range was 0.5 to 1.6, and it predicted the changes between one laboratory's films no better than assuming none. In–Zn and In–Ga–Zn oxides read 0.45 to 0.75, and no oxide of Hf or Zr could be checked. Other temperatures are nearly unchecked, and the cold values can be much lower still, as Si₃N₄'s was at 100 K.", "at_300_k_w_per_m_k": 0.808, "along_x_y_and_z_at_300_k_w_per_m_k": [0.792, 0.843, 0.79], "by_temperature_w_per_m_k": {"100 K": 0.452, "150 K": 0.596, "200 K": 0.695, "250 K": 0.763, "300 K": 0.808, "400 K": 0.863, "500 K": 0.892, "600 K": 0.909}}, "dielectric_response": {"method": "Perturbation theory in r²SCAN+rVV10 by our DFT code, on a shifted 2×2×2 mesh, with the ions' part from the harmonic modes at Γ. One soft mode can dominate that part in a cell.", "known_error": "These weren't themselves checked against measurements. In 356 oxide cells both constants were a median 2% above those of a method in VASP, whose static constant erred by about 25% against measured oxides. That one was 1.6 to 1.8 times too high for five of nine films with much La or Zr, and only 0.4 to 0.6 of the four highest measured constants, those of Nb₂O₅, SrTa₂O₆, LaLuO₃ and a bismuth borate.", "electronic_dielectric_constant": 4.52, "static_dielectric_constant": 15.7, "mean_born_charges_e": {"Ga": 3.16, "In": 3.25, "O": -2.16, "Sn": 4.02, "Zn": 2.29}}, "notes_on_the_results": {"remarks": ["1 of the 6 melts showed Bragg peaks at first, and ended amorphous only when cooled again, faster."]}, "run_times": ["r²SCAN+rVV10 relaxation, perturbation theory with a field and Allen–Feldman sums in our DFT code (100 atoms): 896 s on 16 vCPUs (AMD EPYC)."]}